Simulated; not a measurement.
{"formula": "Ge4Te3Se", "space_group": "R3m", "property": "Pockels effect", "method": {"name": "r²SCAN perturbation theory for χ⁽²⁾, the Raman tensors and the Born charges, and r²SCAN+rVV10 finite displacements for the vibrations at Γ, in a clamped cell at 0 K and at low optical frequency", "program": "The DFT code, with our own scripts for combining those by Veithen, Gonze and Ghosez's formula", "known_error": "The error of these figures isn't known, since our tests against measurement counted no such run."}, "notes": ["A direction in square brackets is a lattice vector's.", "The values leave out spin–orbit coupling.", "The remaining notes are on the crystal's structure and ground state.", "The ground state's two gaps alone don't show whether spin–orbit coupling has inverted the bands."], "caution": "Some of these results are doubtful; see the notes after them.", "values": {"largest_r_pm_per_V": null, "largest_n3r_pm_per_V": null, "largest_n3r_over_the_permittivity_along_the_field_pm_per_V": null}, "structure": {"cell": {"a": 8.236, "c": 10.785}, "sites": [["Ge", "3a", 0, 0, 0], ["Ge", "9b", 0.1575, 0.8425, 0.3335], ["Te", "9b", 0.1664, 0.8336, 0.802], ["Se", "3a", 0, 0, 0.4559]], "relaxed_in": "r²SCAN+rVV10", "starting_structure": "an ordered model of a disordered alloy, made by putting other elements into a structure from the Materials Project or the Crystallography Open Database and relaxing it with the learned potential PET-OMat"}, "ground_state": {"method": "r²SCAN+rVV10", "program": "dft", "energy_above_hull_meV_per_atom": 47, "magnetic_order": "none"}, "notes_on_the_results": {"notes": ["This run failed a check, so its figures are only in these notes, as calculated, and aren't given as values. In r²SCAN+rVV10 the least direct gap is only 0.34 eV, which is too small for us to rely on a response of third order.", "The electrons' response keeps r²SCAN's own gap, which is about 0.3 eV on its k-mesh, though a mesh can miss the band edges. The cell is clamped, as above its acoustic resonances, so the part that a piezoelectric strain adds is left out.", "r in pm/V, with its electrons' and its ions' parts in brackets, and x along a and z along c: r₅₁ = +30.2 (+4.92, +25.2), r₂₂ = −13.4 (−4.79, −8.65), r₁₃ = +8.99 (+4.00, +4.98), r₃₃ = +6.96 (−2.31, +9.27), and symmetry gives the rest.", "The largest coefficient for any polarisation of the light and direction of the field is 38.5 pm/V, for light polarised along [1 −1 −1] and a field at θ = 78° from z and φ = 150° from x. The clamped permittivity along that field is 112.", "Of that coefficient, taken as positive, the electrons give +7.97 pm/V and the ions +30.5. The ions' largest parts come from the vibrations at 88 cm⁻¹ (+18.6 pm/V, with its kinetic energy 78% on Ge and 12% on Te) and 84 cm⁻¹ (+6.38 pm/V, with 60% on Te, 28% on Ge and 12% on Se).", "The electrons' refractive index n at low frequency is 6.203 for light polarised across c and 5.597 along it. A field E changes the refractive index n by −n³rE/2.", "The product n³r reaches 8209 pm/V, for light polarised at θ = 57° from z and φ = 30° from x, and a field at θ = 77° from z and φ = 30° from x. There n is 6.001 and r is 38.0 pm/V, of which the electrons give +8.14 pm/V and the ions +29.8. The ions' largest parts come from the vibrations at 88 cm⁻¹ (+18.1 pm/V, with its kinetic energy 78% on Ge and 12% on Te) and 84 cm⁻¹ (+6.27 pm/V, with 60% on Te, 28% on Ge and 12% on Se).", "The ratio of n³r to the clamped permittivity along the field reaches 88.1 pm/V, for light polarised at θ = 59° from z and φ = 30° from x, and a field at θ = 34° from z and φ = 30° from x. There n is 6.025, the clamped permittivity is 67.6, and r is 27.2 pm/V, of which the electrons give +6.31 pm/V and the ions +20.9. The ions' largest parts come from the vibrations at 88 cm⁻¹ (+10.1 pm/V, with its kinetic energy 78% on Ge and 12% on Te) and 84 cm⁻¹ (+3.50 pm/V, with 60% on Te, 28% on Ge and 12% on Se).", "The remaining notes are on the crystal's structure and ground state.", "In r²SCAN+rVV10, a gap as narrow as this crystal's is often half the real one, or less."]}, "run_times": {"this_property": ["r²SCAN DFPT Raman tensors and χ⁽²⁾ with their ground state (8 atoms, 4×4×4 k-mesh, 7×7×7 k-mesh for the density and further k-points of its own for the field's response): 63 min on 16 vCPUs (AMD EPYC).", "r²SCAN+rVV10 finite-difference Γ-point phonons with their ground state (8 atoms, 196 k-points): 9.5 min on 4 vCPUs (Intel Xeon Platinum 8375C).", "r²SCAN DFPT permittivity and Born charges with their ground state (8 atoms, 196 k-points, 2,000-point k-mesh for the density and further k-points of its own for the field's response): 3.4 min on 16 vCPUs (AMD EPYC).", "Together these used 18 vCPU-hours."]}}